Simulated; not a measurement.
{"what": "The passage of one Ru atom through monolayer 1H-WS₂ with one W vacancy.", "series": ["Metals through monolayer 1H-WS₂ with one W vacancy (the metal changes)", "Ru through openings in monolayer 1H-WS₂ (the opening changes)", "Ru through sheets with one metal vacancy (the sheet changes)"], "method": "Plane-wave PAW DFT in our DFT code, with a smooth cutoff about 450 eV, Gaussian smearing of 0.01 eV, a dipole correction and a search for lower electronic states at each minimum and top. Structures, and every value that names no other method, are from r²SCAN+rVV10 on Γ alone, at its own lattice constant. The values of HSE06+rVV10, rev-vdW-DF2, RPBE are single points at those structures, and not their own minima or saddles. HSE06's rVV10 has our DFT code's own fitted damping. RPBE has no dispersion. Each value under energies includes the change that r²SCAN+rVV10 gave on a Γ-centred 3×3 k-mesh. The periodic cell is neutral, with one guest, and the sheet free-standing, with no substrate, metal film or field. Energies are static, with no zero-point or thermal terms, and with collinear spin and no spin–orbit coupling.", "search": "The learned potential PET-MAD-S 1.6 proposed the structures: it dropped the atom on up to ten spots of each face (or of one, where they're alike) and put it at 16 random places in the sheet, all within 2.4 Å of the defect's middle, and relaxed 2 ways through, of which 1 had its minima relaxed in DFT. The minima and tops given here were then relaxed in r²SCAN+rVV10, with every atom free and the cell fixed, the tops by a climbing elastic band. The atom was also dropped into the widest channel in r²SCAN+rVV10 itself. The path is the lowest over all those hops, which may be joined through copies by symmetry. Hops that looked far lower than the highest weren't climbed. No path was tried on which the atom stays behind in place of one of the sheet's, so a lower route may exist.", "lab_check": "The barriers are unchecked, as we found no measured one for a metal's passage through a known opening. Against related measurements, mostly on supported sheets or bulk crystals, r²SCAN+rVV10 missed two of our marks. Taking a top under the free atom's energy plus 0.3 eV as passable, it gave 4 of 5 reported outcomes (3 of them inferred with DFT's help), but not the only one that was blocked, Au at bilayer silica. For K on graphene it gave a binding 46% (0.46 eV) stronger, and a height just over 7% lower, than those on graphite, against marks of 25% and 7%. It met our marks on 6 bond lengths in graphene's holes (1.2% off on average; 4 are EXAFS fits of N-doped carbon powders) and on adatoms' sites and magnetism (5 of 6 right, but not Co's site).", "known_errors": "The search can miss a lower path or minimum. A second one, with other random starts and twice the effort, moved 5 of 58 random cases' barriers by over 0.1 eV: one down by 0.4 eV (53%), and four up by 8 to 14%. Another learned potential led DFT to a barrier over 0.1 eV lower in 2 of 27 (by 4 to 5%), and to such a deeper minimum in 1 of 28 (by 7% of its binding). Cells about twice as large moved 10 barriers by 0.05 eV on average (1.5% of their mean, but 45% of the smallest), and their binding energies by up to 7%, though the cases that depend most on the k-mesh weren't among them. In 4 cases VASP, on the same structures, differed by up to 0.02 eV in the barrier (at most 8%) and up to 0.13 eV in the binding energy (29% of that one).", "definitions": "A minimum counts if the guest has pulled none of the sheet's atoms from its place and lies within 3.2 Å of the defect's axis, or else only where no other was found. A landing is the lowest such one that an atom dropped from that side relaxed into, which can lie within the sheet, or at which the proposed paths stopped at over 2.1 Å from the middle on that side, if the way from there has the same top. A barrier is the path's top over that landing, so it leaves out the energy to get away again afterwards. The binding energy is the free atom's and the empty sheet's, less that of the deepest minimum that counts, which needn't lie on the path. A height is over the sheet's middle plane, as that lies about the atom. The solid metal is hcp Ru.", "empty_sheet": {"cell": "W26S54", "unstrained_lattice_constant_A": 3.17, "faces_are_alike": true, "widest_straight_channel_radius_to_the_nuclei_A": 1.91, "cell_moment_muB": {"r²SCAN+rVV10": 0.0, "HSE06+rVV10": 0.0, "rev-vdW-DF2": 0.0, "RPBE": 0.0}, "highest_filled_and_lowest_empty_level_from_the_upper_vacuum_eV": {"r²SCAN+rVV10": [-5.85, -5.22], "HSE06+rVV10": [-6.18, -5.13]}, "about": "This is the lowest form that was found from starts near the plain cut. One whose atoms have hopped to other sites could be lower.", "largest_move_as_the_opening_relaxed_A": 0.09}, "free_atom_moment_muB": {"r²SCAN+rVV10": 4.0, "HSE06+rVV10": 4.0, "rev-vdW-DF2": 4.0, "RPBE": 4.0}, "outcome": "A trap lies on the path, out of which the atom has to climb about 5.1 eV in r²SCAN+rVV10, more than the barrier from above. In r²SCAN+rVV10 the opening holds the atom 7.9 eV more tightly than the perfect sheet does, so getting away costs more than passing.", "energies": {"barrier_from_above_eV": {"r²SCAN+rVV10": 0.14, "HSE06+rVV10": 0.23, "rev-vdW-DF2": 0.13, "RPBE": 0.17}, "binding_energy_eV": {"r²SCAN+rVV10": 10.43, "HSE06+rVV10": 10.58, "rev-vdW-DF2": 10.62, "RPBE": 9.29}, "top_over_the_free_atom_eV": {"r²SCAN+rVV10": -5.3, "HSE06+rVV10": -4.93, "rev-vdW-DF2": -5.62, "RPBE": -4.51}, "top_over_the_deepest_minimum_eV": {"r²SCAN+rVV10": 5.13, "HSE06+rVV10": 5.65, "rev-vdW-DF2": 5.01, "RPBE": 4.78}, "deepest_minimum_over_the_solid_metal_eV": {"r²SCAN+rVV10": -3.76}, "top_over_the_solid_metal_eV": {"r²SCAN+rVV10": 1.37}, "deepest_minimum_over_an_adatom_on_the_perfect_sheet_eV": {"r²SCAN+rVV10": -7.9, "HSE06+rVV10": -8.35, "rev-vdW-DF2": -7.75, "RPBE": -7.36}, "top_over_an_adatom_on_the_perfect_sheet_eV": {"r²SCAN+rVV10": -2.78, "HSE06+rVV10": -2.7, "rev-vdW-DF2": -2.74, "RPBE": -2.58}}, "agreement": {"barrier_from_above": "The 4 functionals span 0.10 eV (71% of r²SCAN+rVV10's value), and agree on the sign.", "binding_energy": "The 4 functionals span 1.33 eV (13% of r²SCAN+rVV10's value), and agree on the sign.", "top_over_the_free_atom": "The 4 functionals span 1.11 eV (21% of r²SCAN+rVV10's value), and agree on the sign."}, "landing_from_above": {"height_A": 2.36, "nearest_neighbours_A": {"S": [2.16, 2.16, 2.17]}, "guest_hirshfeld_moment_muB": 0.22, "guest_bader_charge_e": 0.56, "largest_move_of_a_sheet_atom_A": 0.22, "cell_moment_muB": {"r²SCAN+rVV10": 2.0, "HSE06+rVV10": 2.0, "rev-vdW-DF2": 2.0, "RPBE": 2.0}, "highest_filled_and_lowest_empty_level_from_the_upper_vacuum_eV": {"r²SCAN+rVV10": [-5.26, -4.91], "HSE06+rVV10": [-5.55, -4.79]}}, "deepest_minimum": {"height_A": -0.0, "nearest_neighbours_A": {"S": [2.37, 2.37, 2.37, 2.37, 2.4, 2.4], "W": [3.06, 3.06, 3.23, 3.23]}, "guest_hirshfeld_moment_muB": 0.6, "guest_bader_charge_e": 0.66, "largest_move_of_a_sheet_atom_A": 0.19, "cell_moment_muB": {"r²SCAN+rVV10": 2.0, "HSE06+rVV10": 2.0, "rev-vdW-DF2": 2.0, "RPBE": 2.0}, "highest_filled_and_lowest_empty_level_from_the_upper_vacuum_eV": {"r²SCAN+rVV10": [-4.88, -4.39], "HSE06+rVV10": [-5.19, -4.25]}}, "top_of_the_path": {"height_A": 2.06, "nearest_neighbours_A": {"S": [2.18, 2.18, 2.18]}, "guest_hirshfeld_moment_muB": 1.03, "guest_bader_charge_e": 0.58, "largest_move_of_a_sheet_atom_A": 0.28, "cell_moment_muB": {"r²SCAN+rVV10": 2.0, "HSE06+rVV10": 2.0, "rev-vdW-DF2": 2.0, "RPBE": 2.0}, "highest_filled_and_lowest_empty_level_from_the_upper_vacuum_eV": {"r²SCAN+rVV10": [-5.29, -4.86], "HSE06+rVV10": [-5.53, -4.84]}, "energy_of_bending_the_sheet_alone_eV": 0.55}, "path": {"about": "From above to below, in r²SCAN+rVV10, without the finer mesh. Energies count from the landing from above, and the images' include the smearing's entropy.", "steps": [{"minimum_eV": 0.0, "height_A": 2.36, "nearest_neighbours_A": {"S": [2.16, 2.16, 2.17]}}, {"hop": "climbed", "top_eV": 0.15, "images_height_A": [2.36, 2.06, 1.13, 0.31, -0.0], "images_eV": [0.0, 0.15, -1.28, -4.45, -4.98], "images_cell_moment_muB": [2.0, 2.0, 2.0, 2.0, 2.0]}, {"minimum_eV": -4.98, "height_A": -0.0, "nearest_neighbours_A": {"S": [2.37, 2.37, 2.37, 2.37, 2.4, 2.4], "W": [3.06, 3.06, 3.23, 3.23]}}, {"hop": "a copy of another by symmetry", "top_eV": 0.15, "images_height_A": [0.0, -0.31, -1.13, -2.06, -2.36], "images_eV": [-4.98, -4.45, -1.28, 0.15, 0.0], "images_cell_moment_muB": [2.0, 2.0, 2.0, 2.0, 2.0]}, {"minimum_eV": 0.0, "height_A": -2.36, "nearest_neighbours_A": {"S": [2.16, 2.16, 2.17]}}], "crosses_this_far_from_the_axis_A": 0.1}, "structures": {"about": "Cartesian positions in Å, from r²SCAN+rVV10, of the guest and of 24 of the sheet's atoms about its way.", "cell": [[14.265, 8.236, 0.0], [-14.265, 8.236, 0.0], [0.0, 0.0, 17.0]], "empty": ["W 3.18 -0.07 0.00", "S -3.12 1.80 1.54", "S -3.12 1.80 -1.54", "S 1.66 -0.96 1.56", "S 1.66 -0.96 -1.56", "W -1.53 2.79 0.00", "S 0.00 1.92 1.56", "S 0.00 1.91 -1.56", "S -1.59 4.62 -1.56", "W 1.53 2.79 0.00", "S 3.12 1.80 1.54", "S 3.12 1.80 -1.54", "S 1.59 4.62 -1.56", "W -1.65 -2.72 0.00", "S 0.00 -3.61 1.54", "S 0.00 -3.61 -1.54", "W 1.65 -2.72 0.00", "S -3.21 -3.69 1.56", "S -3.21 -3.69 -1.56", "S -4.80 -0.94 1.56", "S -4.80 -0.94 -1.56", "W -3.18 -0.07 0.00", "S -1.66 -0.96 1.56", "S -1.66 -0.96 -1.56"], "landing_from_above": ["Ru -0.05 0.03 2.45", "W 3.19 0.01 0.00", "S -3.14 1.81 1.53", "S -3.12 1.80 -1.56", "S 1.70 -0.98 1.67", "S 1.53 -0.88 -1.43", "W -1.56 2.80 -0.02", "S 0.03 2.06 1.71", "S 0.02 1.81 -1.41", "S -1.58 4.61 -1.57", "W 1.62 2.80 0.01", "S 3.18 1.84 1.57", "S 3.16 1.83 -1.56", "S 1.59 4.61 -1.57", "W -1.62 -2.81 0.02", "S 0.00 -3.68 1.57", "S 0.00 -3.64 -1.55", "W 1.59 -2.77 0.01", "S -3.21 -3.71 1.57", "S -3.19 -3.68 -1.57", "S -4.80 -0.93 1.56", "S -4.78 -0.94 -1.57", "W -3.20 -0.05 -0.01", "S -1.78 -1.06 1.72", "S -1.55 -0.92 -1.38"], "deepest_minimum": ["Ru 0.13 0.07 0.00", "W 3.18 -0.02 0.00", "S -3.18 1.84 1.56", "S -3.18 1.84 -1.57", "S 1.60 -0.94 1.55", "S 1.60 -0.94 -1.55", "W -1.63 2.78 0.00", "S -0.02 1.86 1.55", "S -0.02 1.86 -1.55", "S -1.59 4.60 -1.57", "W 1.57 2.77 0.00", "S 3.15 1.82 1.56", "S 3.15 1.82 -1.56", "S 1.58 4.59 -1.57", "W -1.58 -2.78 0.00", "S 0.00 -3.68 1.57", "S 0.00 -3.68 -1.57", "W 1.60 -2.80 0.00", "S -3.17 -3.65 1.57", "S -3.17 -3.65 -1.57", "S -4.75 -0.92 1.57", "S -4.75 -0.92 -1.57", "W -3.20 0.02 0.00", "S -1.51 -0.87 1.49", "S -1.51 -0.87 -1.49"], "top_of_the_path": ["Ru 0.00 0.00 2.15", "W 3.21 -0.04 0.01", "S -3.17 1.83 1.56", "S -3.12 1.80 -1.54", "S 1.85 -1.07 1.73", "S 1.61 -0.93 -1.44", "W -1.57 2.80 0.01", "S 0.00 2.14 1.73", "S 0.00 1.86 -1.44", "S -1.59 4.60 -1.56", "W 1.57 2.80 0.01", "S 3.17 1.83 1.56", "S 3.13 1.80 -1.54", "S 1.59 4.60 -1.56", "W -1.64 -2.76 0.01", "S 0.00 -3.67 1.56", "S 0.00 -3.61 -1.54", "W 1.64 -2.76 0.01", "S -3.22 -3.72 1.56", "S -3.19 -3.67 -1.56", "S -4.83 -0.93 1.56", "S -4.78 -0.93 -1.56", "W -3.21 -0.04 0.01", "S -1.85 -1.07 1.73", "S -1.61 -0.93 -1.44"]}, "run_times": ["relaxation with r²SCAN+rVV10 in our DFT code (3 atoms): 5 s on 8 vCPUs (AMD EPYC).", "starting structures, relaxed by the learned potential PET-MAD-S 1.6 (80 atoms): 46 s on 4 vCPUs (AMD EPYC).", "r²SCAN+rVV10 relaxations in our DFT code, with searches for lower electronic states, 25 runs (80 to 81 atoms): 65 to 395 s each on 16 vCPUs (AMD EPYC, Intel Xeon).", "a search for resting places and paths, by the learned potential PET-MAD-S 1.6 (81 atoms): 333 s on 8 vCPUs (AMD EPYC).", "r²SCAN+rVV10 climbing elastic band in our DFT code, with a search for lower electronic states at its top (81 atoms): 598 s on 16 vCPUs (AMD EPYC).", "single points in our DFT code, with searches for lower electronic states, by r²SCAN+rVV10, rev-vdW-DF2, RPBE, 5 runs (1 to 81 atoms): 30 to 732 s each on 16 vCPUs (AMD EPYC).", "HSE06+rVV10 single point in our DFT code, started from r²SCAN+rVV10's, with searches for lower electronic states, 5 runs (1 to 81 atoms): 26 to 61 s each on one H200.", "single points in our DFT code, with searches for lower electronic states, by r²SCAN+rVV10 (80 atoms): 75 s on 16 vCPUs (AMD EPYC).", "r²SCAN+rVV10 relaxation of the solid metal in our DFT code (2 atoms): 10 s on 8 vCPUs (AMD EPYC)."]}